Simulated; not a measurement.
{"formula": "Na2CdO2", "space_group": "P2_1/c", "property": "electric field gradients and quadrupole couplings", "method": {"name": "r²SCAN", "program": "dft", "known_error": "In our tests on 74 crystals, 83 quadrupole couplings of various elements lay typically 10% from the measured ones, and within 25% four times in five, though small ones can be far off."}, "notes": ["The gradients are for atoms at rest. Vzz is the tensor's principal value of largest size. A coupling is the size of eQVzz/h, for the isotope's tabulated quadrupole moment Q (Stone, IAEA, INDC(NDS)-0833, 2021). A site's number counts its element's sites in the structure's order.", "The remaining notes are on the crystal's structure and ground state.", "The gap of an oxide of Zn, Cd, In or tetravalent Sn in r²SCAN is often half the real one."], "caution": "Some of these results are doubtful; see the notes after them.", "values": {"sites": {"Na1": {"Vzz_1e21_V_per_m2": -1.12, "asymmetry": 0.96, "Vzz_axis": "at 45° to its shortest bond (to O)", "isotope": "23Na", "quadrupole_coupling_size_MHz": 2.81, "highest_NQR_line_MHz": 1.6}, "Na2": {"Vzz_1e21_V_per_m2": -1.27, "asymmetry": 0.92, "Vzz_axis": "at 47° to its shortest bond (to O)", "isotope": "23Na", "quadrupole_coupling_size_MHz": 3.2, "highest_NQR_line_MHz": 1.81}, "Cd": {"Vzz_1e21_V_per_m2": -15.8, "asymmetry": 0.76}, "O1": {"Vzz_1e21_V_per_m2": 6.42, "asymmetry": 0.18, "isotope": "17O", "quadrupole_coupling_size_MHz": 3.97, "highest_NQR_line_MHz": 1.18}, "O2": {"Vzz_1e21_V_per_m2": -6.03, "asymmetry": 0.16, "isotope": "17O", "quadrupole_coupling_size_MHz": 3.73, "highest_NQR_line_MHz": 1.11}}}, "structure": {"cell": {"a": 8.243, "b": 6.346, "c": 5.791, "beta": 88.98}, "sites": [["Na", "4e", 0.0013, 0.2519, 0.0069], ["Na", "4e", 0.3521, 0.6301, 0.9589], ["Cd", "4e", 0.3411, 0.1053, 0.9003], ["O", "4e", 0.1335, 0.5167, 0.237], ["O", "4e", 0.4611, 0.1242, 0.2292]], "relaxed_in": "r²SCAN", "starting_structure": "a guess, made by putting other elements into another crystal's structure, and relaxing or resizing it with learned potentials"}, "ground_state": {"method": "r²SCAN", "program": "dft", "energy_above_hull_meV_per_atom": 37, "magnetic_order": "none"}, "notes_on_the_results": {"notes": ["Where the asymmetry is near 1, Vzz's sign and axis say little.", "The remaining notes are on the crystal's structure and ground state.", "The crystal lies 37 meV per atom above another structure of this formula, one from our own calculations in space group C2/c."]}, "run_times": {"this_property": ["r²SCAN single point with electric field gradients (20 atoms, 140 k-points): 7 s on 16 vCPUs (Intel Xeon)."]}}